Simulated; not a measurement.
{"formula": "Mg2Pt4ZnSi3", "space_group": "P-4m2", "property": "plasma frequency and Fermi velocity", "method": {"name": "r²SCAN", "program": "The DFT code and BoltzTraP2 26.3.1", "known_error": "In our tests on 28 metals, its plasma frequencies missed the measured ones by 13% in the median and were mostly too high, most of all in the magnets Fe and FeSn, at 1.7 and 2.6 times the measured."}, "notes": ["BoltzTraP2 interpolated the bands from 315 irreducible k-points. The sums over the Fermi surface are at 300 K, without spin–orbit coupling. The plasma frequency is Drude's, unscreened. All electrons are taken to have one mean free path λ, which isn't calculated. Correlations that make electrons heavier are left out."], "structure": {"cell": {"a": 3.898, "c": 10.795}, "sites": [["Mg", "2g", 0, 0.5, 0.2702], ["Pt", "1a", 0, 0, 0], ["Pt", "1b", 0.5, 0.5, 0], ["Pt", "2g", 0, 0.5, 0.6506], ["Zn", "1c", 0.5, 0.5, 0.5], ["Si", "1d", 0, 0, 0.5], ["Si", "2g", 0, 0.5, 0.8637]], "relaxed_in": "r²SCAN", "starting_structure": "a calculated one from the Alexandria database"}, "values": {"plasma_frequency_eV": 4.35, "rms_fermi_velocity_1e5_m_per_s": 5.86, "resistivity_times_mean_free_path_1e-16_ohm_m2": 16.1, "lowest_plasma_frequency_eV": 3.79, "highest_plasma_frequency_eV": 4.6, "resistivity_times_mean_free_path_along_best_axis_1e-16_ohm_m2": 14.6, "resistivity_times_mean_free_path_along_worst_axis_1e-16_ohm_m2": 20.4}, "ground_state": {"method": "r²SCAN", "program": "dft", "energy_above_hull_meV_per_atom": 100, "magnetic_order": "none"}, "notes_on_the_results": {"notes": ["The plasma frequency is 4.60 eV in the ab plane and 3.79 along c, with a root mean square of 4.35. On their own k-mesh, these sums have 0.35 states per eV and atom at the Fermi level.", "The resistivity times λ is 14.6 × 10⁻¹⁶ Ω m² in the ab plane and 20.4 along c, with a harmonic mean of 16.1."]}, "run_times": {"this_property": ["r²SCAN single point with band energies (10 atoms, 294 k-points, bands at 56 k-points): 42 s on 4 vCPUs (Intel Xeon).", "r²SCAN single point with band energies, 4 runs (10 atoms, 294 k-points): from 9 s (bands at 315 k-points) to 37 s (bands at 320 k-points) on 16 vCPUs, summing to 1.8 min.", "BoltzTraP2, band interpolation and Boltzmann transport, 3 runs (10 atoms, 6 bands): from 9 s (56 irreducible k-points) to 12 s (140 irreducible k-points) on 4 vCPUs (AMD EPYC), summing to 30 s.", "Together these used 33 vCPU-minutes."]}}